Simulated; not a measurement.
{"formula": "Dy2CdTe4", "space_group": "Fd-3m", "property": "band gap under pressure", "method": {"name": "r²SCAN+rVV10, from cells of slightly less and more volume with the shape and atoms relaxed, at 0 K", "program": "our DFT code", "known_error": "In our tests of r²SCAN on nine mostly stiff crystals without moments, the gap's dE/d ln V was on average 1.0 eV from the measured one and its dE/dP 7 meV per GPa, though a soft crystal's error per GPa can be many times that; none of those tests used our PAW files with 4f in the core."}, "notes": ["With 4f held in the core, the band edges are those of the other electrons, and the real crystal may have a 4f level between them.", "Spin–orbit coupling is left out. With Te it can narrow the gap or close it, and change its slope.", "The remaining notes are on the crystal's structure and ground state.", "Dy is calculated as trivalent, with its 4f electrons held in the core, so their moment and levels are left out. Its PAW file is pslibrary's, regenerated with an added f projector that was set by agreement with VASP.", "Without spin–orbit coupling, a narrow gap in r²SCAN+rVV10 of a compound of Sb, Te, Hg or Tl can be too wide as well as too narrow."], "caution": "The crystal's structure or ground state is in some doubt; see the notes after the results.", "values": {"gap_slope_with_pressure_meV_per_GPa": -38.7, "gap_slope_with_log_volume_eV": 1.84, "least_direct_gap_slope_with_log_volume_eV": 1.84, "hydrostatic_bulk_modulus_GPa": 47.5}, "structure": {"origin_choice": 2, "cell": {"a": 12.503}, "sites": [["Dy", "16c", 0, 0, 0], ["Cd", "8b", 0.375, 0.375, 0.375], ["Te", "32e", 0.2447, 0.2447, 0.2447]], "relaxed_in": "r²SCAN+rVV10", "starting_structure": "a calculated one from the Materials Project"}, "ground_state": {"method": "r²SCAN+rVV10", "program": "our DFT code", "energy_above_hull_meV_per_atom": 22, "band_gap_eV": 0.28, "magnetic_order_without_4f_moments": "none"}, "notes_on_the_results": {"notes": ["With 1% less and more volume (steps of 0.01 in ln V), and the shape and atoms relaxed, the pressure changes by +0.49 and −0.46 GPa, which is a bulk modulus of 47.5 GPa.", "The r²SCAN+rVV10 gap changes by −19 meV when squeezed and by +18 meV when stretched, so dE/d ln V is 1.84 eV and dE/dP is −38.7 meV per GPa.", "The gap stays direct, so the least direct gap has nearly the same slope.", "The remaining notes are on the crystal's structure and ground state.", "A further run in VASP shows that spin–orbit coupling may open, close or invert a gap in the ground state."]}, "run_times": {"this_property": ["Our DFT code, r²SCAN+rVV10 relaxation in a fixed cell, 3 runs (14 atoms, 5×5×5 k-mesh): from 15 s (1 step) to 18 s (3 steps) on 16 vCPUs (AMD EPYC), summing to 48 s.", "Our DFT code, r²SCAN+rVV10 single point with band energies, 2 runs (14 atoms, 4×4×4 k-mesh, bands at 20 k-points): 11 to 13 s each on 16 vCPUs (AMD EPYC).", "Together these used 19 vCPU-minutes."]}}